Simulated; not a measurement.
{"formula": "HfTiP2", "space_group": "P-6m2", "property": "optical response and colour of a metal", "method": {"name": "r²SCAN", "program": "dft", "known_error": "In our tests on 21 metals, its reflectance near 633 nm missed the measured one by 4 percentage points in the median, but by 19 to 28 in copper, TiN and AuAl₂, and in an earlier test by 38 in VN."}, "notes": ["The spectrum is that of independent particles, without local fields or spin–orbit coupling. The free electrons' damping isn't calculated, but taken as 0.1 eV. The transitions between bands are smeared by 0.1 eV, and their lifetimes, which would smooth peaks and dips, are left out.", "A reflectance is a flat surface's at normal incidence, and the colour is that of its mirror reflection in daylight. They and ε are means over polarisations. The film is free-standing and has that mean ε, and the sunlight is AM1.5G. The sphere is far smaller than the wavelength, and a value for a range is a mean over photon energy. The dip is the lowest clear local minimum from 390 to 750 nm, and its place is only rough.", "The lowest plasmon is taken as the first energy at which ε₁ rises through zero with an ε₂ under 2, or under 5 if that zero is sharp. The strongest peak of energy loss can lie far higher. Over 8 eV ε₁ often grazes zero, so the plasmon can be many eV wide, and another zero could have counted. Its energy hasn't been tested against measurement."], "structure": {"cell": {"a": 3.589, "c": 12.002}, "sites": [["Hf", "2g", 0, 0, 0.361], ["Ti", "2h", "1/3", "2/3", 0.1284], ["P", "1a", 0, 0, 0], ["P", "1d", "1/3", "2/3", 0.5], ["P", "2i", "2/3", "1/3", 0.237]], "relaxed_in": "r²SCAN", "starting_structure": "a calculated one from the Open Quantum Materials Database"}, "values": {"unscreened_plasma_energy_of_free_electrons_eV": 2.77, "least_unscreened_plasma_energy_over_polarisations_eV": 2.01, "polarisation_of_plasmon_and_onset": "across c", "lowest_plasmon_eV": 19.79, "interband_onset_eV": null, "reflectance_percent": {"450 nm": 42, "550 nm": 50, "633 nm": 53, "650 nm": 53}, "permittivity_at_633_nm": {"ε1": -1.3, "ε2": 19}, "dip_in_reflectance": {"wavelength_nm": 420, "reflectance_percent": 41}, "interband_ε2": {"0.5 eV": 54, "0.75 eV": 44, "1 eV": 37, "1.25 eV": 30, "1.5 eV": 27, "2 eV": 19, "3 eV": 11, "5 eV": 9.4}, "plasmonic_quality_−ε1/ε2_at_633_nm": 0.07, "colour_CIELAB": {"L*": 76, "a*": 1, "b*": 8, "C*": 8}, "sunlight_absorbed_by_an_opaque_piece_percent": 45, "daylight_through_a_10_nm_film_percent": 28, "width_of_hyperbolic_range_eV": 0.0, "absorption_of_a_small_sphere_in_water_um2_per_um3": {"400 to 700 nm": 16, "700 to 1350 nm": 5.3}, "mean_interband_ε2_from_800_to_2500_nm": 37}, "ground_state": {"method": "r²SCAN", "program": "dft", "energy_above_hull_meV_per_atom": 8, "magnetic_order": "none"}, "notes_on_the_results": {"notes": ["The free electrons' plasma energy is 2.77 eV (3.1 across c and 2.0 along c). The plasmon is given for light polarised across c, where the crystal conducts best. That polarisation's ε₁ first rises through zero at 1.64 eV, but with an ε₂ of 17 that is too damped to count as a plasmon. The lowest zero that is sharp, or has little loss, is the plasmon at 19.79 eV.", "For light polarised across c, the ε₂ of the transitions between bands is already over 1 at 0.3 eV, the lowest energy that is looked at, so no onset is given. A clear window, in which it stays under 1 just above the plasmon, is looked for only where the plasmon lies under 5 eV.", "At 633 nm, by axis, ε is 1.6 + 15i across c and −7.1 + 27i along c. Depending on the polarisation, it reflects 48% across c and 63% along c, a contrast of 16 points by the unrounded values.", "The absorption of a small sphere of it in water has no strong, clear peak between 0.5 and 5 eV, but rises to 53 μm² per μm³ by 5 eV. The sphere's plasmon needs ε₁ near −3.5 and a small ε₂.", "From 0.3 eV, the lowest energy that is looked at, to 3.12 eV, ε₁ is negative for one polarisation and positive for another, and that is the widest of several such stretches. But to count as hyperbolic it has to be larger in size than ε₂ in both, and no such range is 0.05 eV wide. Within that stretch it comes nearest at 2.50 eV, where ε is 3.2 + 11i across c and −4.4 + 15i along c."]}, "run_times": {"this_property": ["r²SCAN single point with independent-particle optics (8 atoms, 576 k-points, 111 bands, k·p interpolation between the k-points): 80 s on 4 vCPUs (Intel Xeon)."]}}